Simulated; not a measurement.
{"formula": "TiMnAl2", "space_group": "P4/mmm", "property": "Bader charges", "method": {"name": "r²SCAN, with Bader's analysis of the density", "program": "our DFT code", "known_error": "In our tests on over 100 crystals, our DFT code's and VASP's mean charges of an element differed by 0.01 e in the median, and by about 0.3 e at most, in perchlorates, where our DFT code's match a calculation with all the electrons."}, "notes": ["A Bader charge is not an oxidation state: in a salt it's usually smaller, and in an alloy it also counts how the atoms share the space.", "Our own script averages the atoms' charges, and gives any maximum of the density on a bond between two like atoms of a non-metal or metalloid to those atoms.", "Electrons between the atoms, as in an electride, count as an atom's unless the density has a maximum there.", "The remaining notes are on the crystal's structure and ground state.", "r²SCAN can give a metal moments that are too large, or that the real one lacks, and can choose the wrong order."], "values": {"mean_charges_e": {"Ti": 0.98, "Mn": -0.53, "Al": -0.22}, "mean_basin_volumes_Å3": {"Ti": 11.7, "Mn": 16.9, "Al": 16.1}}, "structure": {"cell": {"a": 3.928, "c": 3.939}, "sites": [["Ti", "1a", 0, 0, 0], ["Mn", "1c", 0.5, 0.5, 0], ["Al", "2e", 0, 0.5, 0.5]], "relaxed_in": "r²SCAN", "starting_structure": "a calculated one from the Alexandria database"}, "ground_state": {"method": "r²SCAN", "program": "our DFT code", "energy_above_hull_meV_per_atom": 8, "magnetic_order": "ferromagnetic"}, "run_times": {"this_property": ["Our DFT code, r²SCAN single point with Bader charges (4 atoms, 3,528 k-points, spin-polarised): 75 s on 4 vCPUs (Intel Xeon)."]}}